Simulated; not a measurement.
{"formula": "YGa3", "space_group": "R-3m", "property": "optical response and colour of a metal", "method": {"name": "r²SCAN", "program": "dft", "known_error": "In our tests on 21 metals, its reflectance near 633 nm missed the measured one by 4 percentage points in the median, but by 19 to 28 in copper, TiN and AuAl₂, and in an earlier test by 38 in VN."}, "notes": ["The spectrum is that of independent particles, without local fields or spin–orbit coupling. The free electrons' damping isn't calculated, but taken as 0.1 eV. The transitions between bands are smeared by 0.1 eV, and their lifetimes, which would smooth peaks and dips, are left out.", "A reflectance is a flat surface's at normal incidence, and the colour is that of its mirror reflection in daylight. They and ε are means over polarisations. The film is free-standing and has that mean ε, and the sunlight is AM1.5G. The sphere is far smaller than the wavelength, and a value for a range is a mean over photon energy.", "The lowest plasmon is taken as the first energy at which ε₁ rises through zero with an ε₂ under 2, or under 5 if that zero is sharp. The strongest peak of energy loss can lie far higher. Over 8 eV ε₁ often grazes zero, so the plasmon can be many eV wide, and another zero could have counted. Its energy hasn't been tested against measurement."], "caution": "The crystal's structure or ground state is in some doubt; see the notes after the results.", "structure": {"cell": {"a": 6.238, "c": 20.433}, "sites": [["Y", "3a", 0, 0, 0], ["Y", "6c", 0, 0, 0.2146], ["Ga", "9e", 0.5, 0, 0], ["Ga", "18h", 0.1413, 0.8587, 0.5579]], "relaxed_in": "r²SCAN", "starting_structure": "a calculated one from the Alexandria database"}, "values": {"unscreened_plasma_energy_of_free_electrons_eV": 4.14, "least_unscreened_plasma_energy_over_polarisations_eV": 3.56, "polarisation_of_plasmon_and_onset": "along c", "lowest_plasmon_eV": 14.22, "interband_onset_eV": null, "reflectance_percent": {"450 nm": 67, "550 nm": 68, "633 nm": 70, "650 nm": 70}, "permittivity_at_633_nm": {"ε1": -14, "ε2": 36}, "interband_ε2": {"0.5 eV": 78, "0.75 eV": 69, "1 eV": 53, "1.25 eV": 46, "1.5 eV": 49, "2 eV": 34, "3 eV": 15, "5 eV": 7.9}, "plasmonic_quality_−ε1/ε2_at_633_nm": 0.39, "colour_CIELAB": {"L*": 86, "a*": 0, "b*": 1, "C*": 1}, "sunlight_absorbed_by_an_opaque_piece_percent": 32, "daylight_through_a_10_nm_film_percent": 13, "width_of_hyperbolic_range_eV": 0.0, "absorption_of_a_small_sphere_in_water_um2_per_um3": {"400 to 700 nm": 10, "700 to 1350 nm": 2.9}, "mean_interband_ε2_from_800_to_2500_nm": 57}, "ground_state": {"method": "r²SCAN", "program": "dft", "energy_above_hull_meV_per_atom": 18, "magnetic_order": "none"}, "notes_on_the_results": {"notes": ["The free electrons' plasma energy is 4.14 eV (3.6 across c and 5.1 along c). The plasmon is given for light polarised along c, where the crystal conducts best. With the transitions between bands, the lowest plasmon lies at 14.22 eV, where that polarisation's ε₁ rises through zero and ε₂, with the free electrons' part, is 0.12.", "For light polarised along c, the ε₂ of the transitions between bands is already over 1 at 0.3 eV, the lowest energy that is looked at, so no onset is given. A clear window, in which it stays under 1 just above the plasmon, is looked for only where the plasmon lies under 5 eV.", "At 633 nm, depending on the polarisation, it reflects 68% across c and 72% along c, a contrast of 4 points.", "The absorption of a small sphere of it in water has no strong, clear peak between 0.5 and 5 eV, but rises to 64 μm² per μm³ by 5 eV. The sphere's plasmon needs ε₁ near −3.5 and a small ε₂.", "From 0.70 eV to 1.56 eV, ε₁ is negative for one polarisation and positive for another. But to count as hyperbolic it has to be larger in size than ε₂ in both, and no such range is 0.05 eV wide. Within that stretch it comes nearest at 1.26 eV, where ε is 5.8 + 46i across c and −6.2 + 49i along c.", "The remaining notes are on the crystal's structure and ground state.", "Another structure of this formula, one from the Materials Project in space group P6_3/mmc, lies 10 meV per atom below the crystal."]}, "run_times": {"this_property": ["r²SCAN single point with independent-particle optics (12 atoms, 245 k-points, 158 bands, k·p interpolation between the k-points): 95 s on 4 vCPUs (Intel Xeon)."]}}